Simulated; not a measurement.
{"formula": "GeVF5", "space_group": "C2/c", "property": "phonon spectrum", "method": {"name": "harmonic phonons by finite displacements in r²SCAN+U", "program": "Our DFT code for the forces and phonopy 4.13 for the interpolation, with our own scripts for the force constants and sums", "known_error": "In our tests of r²SCAN, 11 of 136 crystals with a measured structure had an imaginary mode, and in 7 crystals whose lowest mode was at 20i to 73i cm⁻¹, VASP's lay within 9 cm⁻¹ of it."}, "notes": ["The force constants are from frozen waves at 6 distinct wavevectors, on a superlattice that is at least 10 Å across.", "The LO–TO splitting is from Born charges and ε∞ found by perturbation theory in our DFT code with PBEsol+U, on the crystal as relaxed in PBEsol+U, with a U of 2.4 eV on V, so the longitudinal modes and the highest frequency are less sure than the rest.", "The optical frequencies at Γ are without the shift of the longitudinal modes.", "The zone's boundary is listed only where a wave doubles the cell.", "The dispersion's lines are in the reciprocal axes of the conventional cell, and run from Γ up to the wave that doubles the primitive cell. A point with * is interpolated, which is least sure for the lowest branches, and can make a real mode imaginary. At ζ = 0 the longitudinal modes have their shift for that direction.", "A negative frequency is an imaginary one.", "Wavevectors q are in the reciprocal axes of the conventional cell.", "The remaining notes are on the crystal's structure and ground state.", "In our tests on five chlorides and bromides, the gap in r²SCAN with a U was up to 1.5 eV too narrow. We have tested no fluoride, whose gap may be several eV too narrow.", "r²SCAN+U can choose the wrong magnetic order, or give one to a crystal that really has none."], "caution": "Some of these results are doubtful; see the notes after them.", "values": {"has_imaginary_modes": true, "most_imaginary_frequency_cm-1": -41, "most_imaginary_at": "q = (1, 0, 0)", "highest_frequency_cm-1": 657, "optical_frequencies_at_gamma_cm-1": [9, 31, 78, 80, 116, 117, 118, 135, 139, 161, 166, 172, 191, 201, 208, 212, 218, 220, 243, 253, 261, 261, 262, 287, 309, 310, 349, 378, 400, 405, 419, 431, 436, 472, 484, 490, 548, 558, 591], "highest_longitudinal_frequency_at_gamma_cm-1": 657, "frequencies_at_zone_boundary_cm-1": {"q = (1, 0, 0)": [-41, 41, 53, 58, 70, 74, 93, 113, 122, 126, 147, 154, 155, 166, 166, 172, 194, 197, 203, 214, 220, 236, 244, 252, 260, 266, 275, 305, 313, 366, 390, 399, 407, 412, 441, 481, 485, 519, 527, 547, 558, 586], "q = (1/2, 1/2, 0)": [-21, 48, 59, 62, 79, 93, 102, 107, 123, 125, 138, 140, 155, 170, 176, 184, 185, 194, 211, 211, 216, 230, 243, 253, 274, 285, 291, 304, 313, 362, 378, 396, 409, 429, 447, 460, 469, 485, 496, 570, 589, 623], "q = (1/2, 1/2, 1/2)": [29, 55, 61, 66, 67, 88, 106, 109, 114, 123, 138, 156, 157, 160, 169, 177, 181, 194, 196, 221, 239, 251, 253, 264, 266, 281, 296, 309, 340, 346, 372, 382, 407, 409, 437, 442, 461, 464, 557, 560, 604, 605], "q = (1, 0, 1/2)": [51, 51, 80, 80, 85, 85, 107, 107, 118, 118, 152, 152, 162, 162, 179, 179, 185, 185, 195, 195, 222, 222, 245, 245, 284, 284, 304, 304, 338, 338, 387, 387, 407, 407, 441, 441, 484, 484, 550, 550, 591, 591], "q = (0, 0, 1/2)": [52, 52, 67, 67, 84, 84, 96, 96, 116, 116, 148, 148, 148, 148, 179, 179, 217, 217, 221, 221, 227, 227, 263, 263, 286, 286, 302, 302, 341, 341, 370, 370, 413, 413, 432, 432, 472, 472, 551, 551, 615, 615]}, "dispersion_cm-1": {"(ζ, 0, 0)": {"ζ = 0": [0, 0, 0, 9, 71, 80, 116, 117, 118, 135, 136, 161, 161, 172, 182, 191, 208, 212, 218, 219, 240, 243, 253, 261, 262, 283, 287, 309, 310, 360, 378, 400, 405, 419, 431, 436, 472, 485, 548, 558, 591, 657], "ζ = 1/2*": [22, 44, 58, 68, 70, 89, 112, 115, 127, 128, 139, 144, 160, 165, 179, 182, 189, 199, 209, 212, 222, 234, 237, 262, 263, 282, 287, 305, 310, 360, 385, 402, 405, 432, 435, 450, 485, 502, 515, 542, 591, 635], "ζ = 1": [-41, 41, 53, 58, 70, 74, 93, 113, 122, 126, 147, 154, 155, 166, 166, 172, 194, 197, 203, 214, 220, 236, 244, 252, 260, 266, 275, 305, 313, 366, 390, 399, 407, 412, 441, 481, 485, 519, 527, 547, 558, 586]}, "(0, ζ, 0)": {"ζ = 0": [0, 0, 0, 9, 31, 78, 80, 116, 118, 118, 135, 139, 161, 166, 178, 196, 201, 208, 212, 219, 220, 243, 255, 261, 261, 262, 287, 309, 310, 349, 380, 400, 405, 419, 431, 457, 484, 490, 538, 558, 591, 601], "ζ = 1/2*": [-20, 30, 34, 53, 56, 80, 90, 107, 122, 127, 139, 149, 155, 158, 171, 188, 193, 198, 202, 214, 231, 233, 254, 256, 262, 262, 282, 307, 312, 364, 379, 394, 404, 411, 443, 452, 486, 510, 532, 566, 576, 587], "ζ = 1": [-41, 41, 53, 58, 70, 74, 93, 113, 122, 126, 147, 154, 155, 166, 166, 172, 194, 197, 203, 214, 220, 236, 244, 252, 260, 266, 275, 305, 313, 366, 390, 399, 407, 412, 441, 481, 485, 519, 527, 547, 558, 586]}, "(0, 0, ζ)": {"ζ = 0": [0, 0, 0, 9, 77, 80, 106, 116, 117, 118, 135, 142, 161, 167, 172, 191, 208, 212, 218, 219, 243, 244, 253, 261, 262, 262, 287, 309, 310, 352, 378, 400, 419, 431, 431, 436, 472, 487, 548, 558, 591, 613], "ζ = 1/4*": [27, 37, 48, 58, 73, 80, 102, 107, 116, 120, 135, 140, 158, 169, 174, 184, 210, 215, 219, 219, 235, 240, 253, 266, 270, 282, 289, 306, 312, 356, 371, 401, 411, 423, 425, 435, 469, 482, 549, 555, 602, 615], "ζ = 1/2": [52, 52, 67, 67, 84, 84, 96, 96, 116, 116, 148, 148, 148, 148, 179, 179, 217, 217, 221, 221, 227, 227, 263, 263, 286, 286, 302, 302, 341, 341, 370, 370, 413, 413, 432, 432, 472, 472, 551, 551, 615, 615]}}, "density_of_states": {"bin_width_cm-1": 40, "percent_of_modes": [3, 9, 9, 10, 12, 9, 9, 8, 1, 6, 8, 5, 3, 3, 4, 2, 0], "percent_imaginary": 0.2}, "mean_frequency_cm-1": null, "zero_point_energy_meV_per_atom": null, "vibrational_entropy_J_per_K_mol_atoms": null, "isochoric_heat_capacity_J_per_K_mol_atoms": null}, "structure": {"cell": {"a": 7.805, "b": 7.132, "c": 7.359, "beta": 105.58}, "sites": [["Ge", "4e", 0, 0.4525, 0.25], ["V", "4a", 0, 0, 0], ["F", "4e", 0, 0.9135, 0.25], ["F", "8f", 0.0716, 0.2586, 0.1087], ["F", "8f", 0.2417, 0.0687, 0.5486]], "relaxed_in": "r²SCAN+U (U = 1 eV on V)", "starting_structure": "a calculated one from the Alexandria database"}, "ground_state": {"method": "r²SCAN+U", "program": "our DFT code", "energy_above_hull_meV_per_atom": 35, "magnetic_order": "ferromagnetic", "kind_of_order_is_decided_in_this_method": false}, "notes_on_the_results": {"notes": ["There are imaginary modes at 2 of the 6 wavevectors that were calculated. The lowest calculated mode is 41i cm⁻¹ at the zone-boundary point q = (1, 0, 0). It has 47% of its kinetic energy on F and 45% on Ge. F moves furthest. So the crystal would distort at 0 K, unless zero-point motion prevents it. Heat can make such a structure stable, which harmonic phonons can't show.", "The sums over the modes don't count as values, since they need every mode to be real. With every imaginary mode, which is 0.2% of all, taken as a real one of the same size, the sums over the zone give a mean frequency of 264 cm⁻¹, a zero-point energy of 49.2 meV per atom, and at 298 K an entropy of 26.7 and a heat capacity of 21.2 J/(K·mol of atoms).", "The forces are those of its calculated ferromagnetic order at 0 K.", "The remaining notes are on the crystal's structure and ground state.", "The magnetic order is undecided, since the lowest states are too close to rank with confidence.", "The gap depends on the order: in r²SCAN+U and on the same k-points, another state, with opposed spins and no net moment, has a gap that is 0.10 eV wider."]}, "run_times": {"this_property": ["Our DFT code, r²SCAN+U single point, 108 runs (spin-polarised): from 18 s (14 atoms, 144 k-points) to 2.5 min (28 atoms, 72 k-points) on 16 vCPUs, summing to 2.1 h.", "Our DFT code, PBEsol+U single point, 4 runs (14 atoms, spin-polarised): from 7 s to 10 s (both of those: 30 k-points, light settings) on 4 vCPUs (AMD EPYC), summing to 37 s.", "Our DFT code, PBEsol+U single point (14 atoms, 192 k-points, spin-polarised): 13 s on 16 vCPUs (AMD EPYC).", "Our DFT code, PBEsol+U search for the lowest filling of the orbitals, 2 runs (14 atoms, spin-polarised, light settings): 6 s (16 k-points) and 32 s (12 k-points) on 4 vCPUs (AMD EPYC).", "Our DFT code, PBEsol+U relaxation, 2 runs (14 atoms, 48 k-points, spin-polarised): 8 s (2 steps) and 14 s (9 steps) on 16 vCPUs (AMD EPYC).", "Our DFT code, PBEsol+U single point with band energies, 3 runs (14 atoms, 192 k-points, spin-polarised): from 10 s (bands at 17 k-points) to 22 s (bands at 108 k-points) on 16 vCPUs (AMD EPYC), summing to 47 s.", "Our DFT code, PBEsol+U DFPT permittivity and Born charges with their ground state (14 atoms, 147 k-points, further k-points of its own for the field's response, spin-polarised): 2.0 min on 16 vCPUs (AMD EPYC).", "phonopy, phonon spectrum and thermal properties from given force constants (14 atoms): 4 s on 4 vCPUs (AMD EPYC).", "phonopy, phonon density of states from given force constants (14 atoms): 2 s on 4 vCPUs (AMD EPYC).", "phonopy, phonon dispersion from given force constants (14 atoms): 2 s on 4 vCPUs (AMD EPYC).", "Together these used 34 vCPU-hours."]}}